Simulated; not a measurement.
{"formula": "VO2", "space_group": "Pnma", "property": "Bader charges", "method": {"name": "r²SCAN+U (U = 1 eV on V), with Bader's analysis of the density", "program": "our DFT code", "known_error": "In our tests on over 100 crystals, our DFT code's and VASP's mean charges of an element differed by 0.01 e in the median, and by about 0.3 e at most, in perchlorates, where our DFT code's match a calculation with all the electrons."}, "notes": ["A Bader charge is not an oxidation state: in a salt it's usually smaller, and in an alloy it also counts how the atoms share the space.", "Our own script averages the atoms' charges, and gives any maximum of the density on a bond between two like atoms of a non-metal or metalloid to those atoms.", "Electrons between the atoms, as in an electride, count as an atom's unless the density has a maximum there.", "The remaining notes are on the crystal's structure and ground state.", "A real form can lie above another if it is made at high pressure or temperature. DFT can also misrank two forms, as r²SCAN puts rutile above anatase, and hcp Co above bcc.", "r²SCAN+U can choose the wrong magnetic order, or give one to a crystal that really has none.", "A U can give moments to a compound with one d electron that really has none, as it does the metal SrVO₃, and VO₂, whose ions really pair."], "caution": "The crystal's structure or ground state is in some doubt; see the notes after the results.", "values": {"mean_charges_e": {"V": 2.2, "O": -1.1}, "mean_basin_volumes_Å3": {"V": 6.8, "O": 12.6}}, "structure": {"cell": {"a": 9.379, "b": 2.85, "c": 4.795}, "sites": [["V", "4c", 0.1368, 0.25, 0.0767], ["O", "4c", 0.2691, 0.25, 0.3664], ["O", "4c", 0.4735, 0.25, 0.7109]], "relaxed_in": "r²SCAN+U (U = 1 eV on V)", "starting_structure": "a measured one from the Crystallography Open Database"}, "ground_state": {"method": "r²SCAN+U", "program": "our DFT code", "energy_above_hull_meV_per_atom": 81, "magnetic_order": "ferromagnetic"}, "notes_on_the_results": {"notes": ["The remaining notes are on the crystal's structure and ground state.", "Started from a learned potential's guess instead, DFT relaxes the crystal into another form, with space group Pnma and 10.74 Å³ per atom, which is 27 meV per atom lower.", "The crystal lies 81 meV per atom above another structure of this formula, one from our own calculations in space group P2_1/c.", "Another structure of this formula, a measured one (COD 3000344) in space group P2_1/c, lies 72 meV per atom below the crystal.", "The crystal comes out as a metal with its U, which suits insulators: a U favours moments, and an order of charges or orbitals that would open a gap can be missed."]}, "run_times": {"this_property": ["Our DFT code, r²SCAN+U single point with Bader charges (12 atoms, 704 k-points, spin-polarised): 28 s on 16 vCPUs (AMD EPYC)."]}}